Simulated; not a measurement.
{"property": "adsorption energy", "adsorbate": "N2", "adsorbate_name": "nitrogen", "adsorbate_formula": "N2", "surface": "bare Ru(0001)", "series": ["Adsorption of light diatomic gases on bare Ru(0001), changing the molecule", "Adsorption of N2 on the close-packed faces of bare metals, changing the metal", "Adsorption of N2 on the metals, nitrides and oxides that meet in selective deposition, changing the surface", "Adsorption of N2 on Ru(0001), changing how the surface is ended"], "definition": "The energy of the slab with one adsorbate, less those of the relaxed clean slab and the free adsorbate, so that a negative one means binding. It has no zero-point, thermal or spin–orbit term.", "method": "Plane-wave PAW DFT in our DFT code, with a dipole correction and Gaussian smearing of 0.2 eV, extrapolated to none. r²SCAN+rVV10 relaxed the slabs at a cutoff of 570 eV with a shifted 2×2 mesh, and their energies are single points with a shifted 3×3 mesh. rev-vdW-DF2, vdW-DF2 and RPBE each relaxed the lowest structure and its references again, with no search of its own (so a looser form may be lower in it) and with the slab scaled to its own lattice, at 510 eV (570 for vdW-DF2). VASP 6.6.1 repeated the main single points at 600 eV, from two starts of the spins and with a free moment. Its slabs had real-space projectors, and each of their starts began with a rough run in RPBE. The free adsorbate is in a box, at Γ with 0.01 eV of smearing. Our DFT code's cutoffs are the middle of a smooth edge, and its single points have its search for lower electronic states. The slab's runs have no spin.", "slab": "The slab was cut from the bulk crystal, with 4 atomic layers. The lowest 2 are held at the bulk's places. Its cell has 64 Ru, and one adsorbate on one side, which is 0.99 per nm².", "search": "The learned potential PET-MAD with D3 and another learned potential proposed poses from 208 starts and 24 further moves. DFT took a few steps in 5 trials, and went on to relax 4. The search was for the whole molecule, and didn't look for its reactions, whose products may lie much lower. Starts were put in contact, so a barrier may lie between the gas and a structure here.", "known_errors": "Against 16 measured energies of NH₃ and small organic molecules on Cu, Ag, Au and Pt, r²SCAN+rVV10 failed our check. It missed them by 0.22 eV on average (31% of their mean), always binding too strongly, and changes between like cases by 0.22 eV (42%). The other methods' errors in the energies were 11% in rev-vdW-DF2, 34% in vdW-DF2 and 55% in RPBE (4 cases). Against the RPA on its own structures, on Cu, Ru, Mo and TiN, r²SCAN+rVV10 bound molecules more strongly by 0.42 eV on average (44%, in 38 cases), and atoms and radicals by 0.45 eV (12%, in 17). rev-vdW-DF2 did so by 21% and 13%. In 70 random cases, two searches that were at least as thorough as this one differed by over 0.05 eV in five (by up to 1.2 eV, or about 50%), and in a sixth only one of them found a minimum with the molecule whole. So a lower structure is missed in a few per cent or more. In 25 cases, 1.3 to 2 times the area moved the energy by 0.02 eV on average (1%), and 0.19 at most. On ten metallic faces two more held layers moved CO's and O's energies by 0.06 eV on average (2%), and by 0.13 at most.", "adsorption_energy_eV": {"r²SCAN+rVV10": -0.82, "rev-vdW-DF2": -0.74, "vdW-DF2": -0.47, "RPBE": -0.34, "r²SCAN+rVV10 in VASP": -0.84}, "agreement": "The 4 functionals agree on the sign. They span 0.48 eV, or 59% of r²SCAN+rVV10's value.", "log10_of_the_desorption_rate_per_s": {"about": "Only an estimate, which takes the binding energy for the barrier. Its prefactor of 1e15 per second is assumed, and could be off by two or three powers of ten. Each 0.1 eV of error in the energy is about another, and r²SCAN+rVV10 mostly binds too strongly, so the true rate is probably higher, and may lie outside the range. A reaction may come first.", "150 °C": {"r²SCAN+rVV10": 5, "range_over_the_functionals": [5, 11]}, "300 °C": {"r²SCAN+rVV10": 8, "range_over_the_functionals": [8, 12]}}, "in_r²SCAN+rVV10": {"geometry": {"about": "A bond here is a distance within 0.4 Å of the sum of two covalent radii, or 0.3 Å with H.", "binding": "1 of its N is bonded to 1 Ru of the surface.", "bonds_to_the_surface": {"adsorbate N to surface Ru": {"ang": [1.97], "bond_index_ICOBI": [0.54]}}, "height_of_its_lowest_N_over_the_outermost_Ru_ang": 2.08, "its_most_changed_bonds_free_and_adsorbed_ang": {"N–N": [[1.092, 1.111]]}, "largest_move_in_the_slab_but_for_H_ang": {"Ru": 0.11}, "shortest_distance_to_its_periodic_images_ang": 10.79}, "parts_of_the_energy_eV": {"straining_the_slab": 0.11, "straining_the_adsorbate": 0.02, "joining_the_two_in_those_shapes": -0.95}, "rVV10's_term_within_the_whole_eV": -0.15, "bader_charges_e": {"net_on_the_adsorbate's_atoms": -0.23, "at_its_closest_bonds_before_and_after": {"adsorbate N": [0.0, -0.3], "surface Ru": [-0.06, 0.14]}}, "dipole_of_the_free_adsorbate_debye": 0.0, "work_function_clean_and_covered_eV": [5.15, 5.16], "d_band_centre_of_the_clean_site_from_the_fermi_level_eV": {"Ru": -1.59}, "vibrations": {"about": "Harmonic and unscaled. The slab is fixed. Modes against the surface are rough, and those under 100 cm⁻¹ aren't listed.", "free_per_cm": [2430], "adsorbed_per_cm": [2205, 358, 357, 332], "change_of_zero_point_energy_on_adsorption_eV": 0.06}, "structure": {"about": "In Å, from the slab's nearest atom, with z along the outward normal.", "cell_ang": [[10.788, 0.0, 0.0], [-5.394, 9.343, 0.0], [0.0, 0.0, 23.0]], "adsorbate": ["N -0.01 0.01 3.08", "N 0.00 0.01 1.97"], "nearest_atoms_of_the_slab": ["Ru 0.00 0.00 0.00", "Ru -1.36 2.35 -0.12", "Ru -2.72 0.00 -0.12", "Ru 1.37 2.36 -0.12", "Ru 2.72 0.00 -0.12", "Ru -1.36 -2.36 -0.12", "Ru 1.36 -2.36 -0.12", "Ru -1.35 0.78 -2.17", "Ru 1.35 0.78 -2.17", "Ru 0.00 -1.56 -2.17"]}}, "as_the_other_functionals_relaxed_it": {"rev-vdW-DF2": {"lattice_longer_by_percent": 0.5, "bond_from_its_N_to_Ru_ang": 1.98}, "vdW-DF2": {"lattice_longer_by_percent": 3.6, "bond_from_its_N_to_Ru_ang": 2.05}, "RPBE": {"lattice_longer_by_percent": 1.4, "bond_from_its_N_to_Ru_ang": 1.99}}, "orbital_levels_from_the_vacuum_eV": {"about": "An empty level within 1.2 eV of the vacuum is left out.", "r²SCAN+rVV10": {"free_adsorbate": {"highest_filled": -10.7, "lowest_empty": -1.54}}}, "runs_below": "They are those on the slab with its adsorbate, and any that ran out of memory. The references' had like inputs, and are left out with their warnings. The first steps were stopped after six on purpose, which our DFT code can call a failure.", "run_times": ["relaxations with a learned potential, and not DFT (66 atoms): 13 s on one shared H100.", "search for poses with the learned potential PET-MAD-S 1.6.0 and D3 (66 atoms): 460 s on 16 vCPUs (AMD EPYC).", "r²SCAN+rVV10 first steps from several poses in our DFT code, 2 runs (66 atoms): 230 to 730 s each on 8 vCPUs (AMD EPYC).", "r²SCAN+rVV10 relaxation in our DFT code, 4 runs (66 atoms): 80 to 407 s each on 8 vCPUs (AMD EPYC, Intel Xeon).", "r²SCAN+rVV10 forces at displaced structures, for vibrations, in our DFT code (66 atoms): 878 s on 8 vCPUs (AMD EPYC).", "r²SCAN+rVV10 single point in our DFT code (66 atoms): 631 s on 8 vCPUs (AMD EPYC).", "rev-vdW-DF2 relaxation in our DFT code (66 atoms): 182 s on 8 vCPUs (AMD EPYC).", "rev-vdW-DF2 single point in our DFT code (66 atoms): 104 s on 8 vCPUs (AMD EPYC).", "vdW-DF2 relaxation in our DFT code (66 atoms): 160 s on 8 vCPUs (AMD EPYC).", "vdW-DF2 single point in our DFT code (66 atoms): 121 s on 8 vCPUs (AMD EPYC).", "RPBE relaxation in our DFT code (66 atoms): 129 s on 8 vCPUs (AMD EPYC).", "RPBE single point in our DFT code (66 atoms): 83 s on 8 vCPUs (AMD EPYC)."]}